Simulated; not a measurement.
{"material": "amorphous B₅₇Ca₁₈Si₁₆Al₉ oxide", "nominal_atomic_percent": {"Al": 3.61, "B": 22.89, "Ca": 7.23, "O": 59.84, "Si": 6.43}, "how_its_cells_were_made": "The learned potential PET-MAD-S 1.6 cooled 6 melts of about 98 atoms (starting temperature 2700 to 3500 K) at 74 to 95 K/ps, with its pressure corrected to DFT's, to 45% of their starting temperature, and then to 300 K in a few ps. VASP, in r²SCAN+rVV10 without spin, then relaxed each glass's atoms and volume at 0 K. Springs kept the hot anions from pairing. So fast a quench leaves more disorder than a real glass has, and the composition may really crystallise or unmix.", "caution": "Some of these results are doubtful; see the notes after them.", "cell": "Number 2 of 6. One cell's values scatter about the glass's.", "atoms_in_the_cell": {"Al": 3, "B": 23, "Ca": 7, "O": 60, "Si": 7}, "structure": {"method": "A learned potential's quench, last relaxed in r²SCAN+rVV10 by our DFT code.", "cubic_cell_side_angstrom": 10.85, "positions_angstrom": {"Al": [[4.32, 10.38, 6.92], [10.52, 7.56, 9.66], [7.03, 4.92, 3.27]], "B": [[0.31, 3.73, 4.65], [1.79, 7.76, 0.42], [5.54, 10.06, 1.0], [5.11, 3.83, 1.54], [7.28, 2.1, 7.53], [8.98, 3.69, 1.87], [6.6, 5.83, 9.57], [5.13, 0.72, 4.08], [1.27, 1.35, 1.01], [2.67, 4.81, 6.8], [6.69, 5.89, 5.97], [9.09, 1.9, 9.04], [5.37, 1.59, 0.24], [7.92, 9.66, 1.76], [10.06, 5.47, 0.79], [0.18, 0.74, 7.68], [9.86, 5.52, 3.31], [5.48, 1.98, 6.05], [8.14, 9.03, 9.38], [5.06, 6.3, 7.72], [1.84, 8.18, 2.85], [1.9, 2.87, 10.78], [1.5, 9.64, 7.01]], "Ca": [[2.01, 5.17, 2.1], [3.06, 2.03, 8.51], [3.47, 8.73, 9.45], [0.07, 6.89, 5.79], [3.92, 5.25, 10.02], [5.11, 7.26, 1.53], [3.36, 7.48, 5.31]], "O": [[6.24, 3.78, 2.27], [7.13, 6.55, 2.6], [5.1, 9.98, 8.42], [7.1, 0.73, 7.72], [0.02, 4.96, 4.23], [5.54, 1.3, 9.74], [4.5, 1.27, 6.72], [8.7, 8.76, 2.44], [7.72, 8.35, 8.23], [5.98, 6.11, 10.69], [5.81, 5.38, 8.47], [6.4, 2.76, 6.74], [7.25, 8.35, 4.59], [4.82, 8.0, 3.6], [5.98, 10.53, 3.87], [5.62, 1.86, 4.7], [8.35, 2.67, 8.15], [9.25, 8.69, 10.05], [1.33, 2.95, 1.19], [7.94, 5.98, 9.28], [7.87, 6.23, 6.6], [10.82, 0.85, 0.88], [10.35, 2.65, 4.98], [4.89, 9.24, 5.8], [1.96, 7.01, 3.5], [8.71, 1.8, 10.33], [5.56, 0.61, 1.16], [10.01, 7.02, 7.98], [1.28, 8.19, 10.03], [2.67, 10.21, 7.52], [9.25, 4.36, 0.72], [3.39, 3.95, 7.36], [2.32, 3.77, 9.91], [5.46, 6.43, 6.4], [1.98, 1.48, 10.51], [10.55, 6.1, 10.59], [2.85, 6.91, 0.43], [10.52, 5.82, 2.07], [4.16, 4.79, 1.61], [1.33, 8.34, 1.57], [10.17, 1.19, 8.6], [4.95, 2.85, 0.51], [1.5, 8.53, 6.29], [2.06, 0.7, 1.97], [8.8, 4.47, 3.06], [6.6, 9.3, 1.54], [9.32, 6.71, 3.99], [1.32, 0.59, 4.57], [4.56, 9.37, 0.44], [0.31, 10.27, 7.4], [1.01, 1.67, 7.0], [7.35, 10.07, 9.82], [2.25, 9.33, 3.52], [1.65, 3.3, 4.88], [3.79, 0.63, 3.86], [8.39, 10.84, 1.37], [8.96, 2.37, 2.01], [6.67, 5.09, 4.91], [4.0, 6.92, 8.22], [2.01, 5.73, 6.26]], "Si": [[0.93, 1.89, 5.38], [5.74, 9.01, 4.42], [8.07, 7.6, 3.39], [8.38, 6.87, 8.0], [2.35, 0.09, 3.38], [9.28, 1.21, 0.9], [6.29, 0.06, 8.95]]}}, "density": {"method": "The volume that VASP's r²SCAN+rVV10 gave after the learned potential's quench.", "known_error": "It was 4% from the measured density (root mean square) in 45 oxide glasses and dense films.", "g_per_cm3": 2.3}, "thermal_conductivity": {"method": "Calculated by the harmonic theory of Allen and Feldman, in r²SCAN+rVV10 without spin, by our plane-wave PAW DFT code. That relaxed the cell's atoms again at its volume, to 0.003 eV/Å, and found its force constants by perturbation theory, at 500 eV and Γ. They were interpolated to 4×4×4 wavevectors, with the long-ranged forces of the Born charges. A mode's diffusivity sums its couplings to the others by the heat flux, and we gave that sum's delta function a Gaussian's standard deviation of 1.7 meV, which is four spacings of the lower half of the modes. The modes have Bose–Einstein statistics, and the structure is frozen at every temperature. Anharmonicity, the long free paths of sound waves, any electrons' heat and a film's interfaces are left out.", "known_error": "It usually reads low, and it failed its check on films. For about 55 bulk oxide glasses at room temperature, it gave a median 0.8 of the measured value, and 0.65 to 1.1 for eight in ten. About a quarter of those were measured as diffusivities, which we multiplied by our own heat capacities. For 19 oxide and nitride films the median was 0.8 too, but that range was 0.5 to 1.6, and it predicted the changes between one laboratory's films no better than assuming none. In–Zn and In–Ga–Zn oxides read 0.45 to 0.75, and no oxide of Hf or Zr could be checked. Other temperatures are nearly unchecked, and the cold values can be much lower still, as Si₃N₄'s was at 100 K.", "at_300_k_w_per_m_k": 0.634, "along_x_y_and_z_at_300_k_w_per_m_k": [0.603, 0.623, 0.677], "by_temperature_w_per_m_k": {"100 K": 0.351, "150 K": 0.461, "200 K": 0.536, "250 K": 0.591, "300 K": 0.634, "400 K": 0.698, "500 K": 0.742, "600 K": 0.773}}, "dielectric_response": {"method": "Perturbation theory in r²SCAN+rVV10 by our DFT code, on a shifted 2×2×2 mesh, with the ions' part from the harmonic modes at Γ. One soft mode can dominate that part in a cell.", "known_error": "These weren't themselves checked against measurements. In 356 oxide cells both constants were a median 2% above those of a method in VASP, whose static constant erred by about 25% against measured oxides. That one was 1.6 to 1.8 times too high for five of nine films with much La or Zr, and only 0.4 to 0.6 of the four highest measured constants, those of Nb₂O₅, SrTa₂O₆, LaLuO₃ and a bismuth borate.", "electronic_dielectric_constant": 2.37, "static_dielectric_constant": 5.56, "mean_born_charges_e": {"Al": 2.7, "B": 2.15, "Ca": 2.35, "O": -1.6, "Si": 3.16}}, "notes_on_the_results": {"caution": ["In this cell, as last relaxed in r²SCAN+rVV10 by our DFT code, boron has only two neighbours within 2 Å at 1 of 23 sites. The learned potential's fast quench often leaves such atoms, which a real glass needn't have. In r²SCAN+rVV10, cells with them typically have a harmonic mode at 1,800 to 2,100 cm⁻¹, which cells without them lack."]}, "run_times": ["r²SCAN+rVV10 relaxation, perturbation theory with a field and Allen–Feldman sums in our DFT code (100 atoms): 378 s on 16 vCPUs (AMD EPYC)."]}